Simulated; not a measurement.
{"formula": "Nb5VSn2", "space_group": "P-4m2", "property": "electric field gradients and quadrupole couplings", "method": {"name": "r²SCAN", "program": "dft", "known_error": "In our tests on 74 crystals, none a known magnet or with a U, 83 quadrupole couplings lay typically 10% from the measured ones, but small ones can be far off, and in four salts with nearly degenerate d orbitals Fe's Mössbauer splittings were mostly 1.6 to 3 times too large."}, "notes": ["The gradients are for atoms at rest. Vzz is the tensor's principal value of largest size. A coupling is the size of eQVzz/h, for the isotope's tabulated quadrupole moment Q (Stone, IAEA, INDC(NDS)-0833, 2021). A site's number counts its element's sites in the structure's order.", "Spin–orbit coupling is left out, which can move the gradients at and beside Sn. In our tests it moved some heavy elements' by next to nothing, and Bi's in Bi₂Se₃ by over half.", "The gradients are those of the magnetic state, whose order, uneven filling of the orbitals or slight distortion can give a site a gradient or an asymmetry that the structure's symmetry forbids. Where it makes a site's atoms differ, the largest is given. An NQR line leaves out the hyperfine field of that order, which would split it.", "The remaining notes are on the crystal's structure and ground state.", "r²SCAN can give a metal moments that are too large, or that the real one lacks, and can choose the wrong order."], "caution": "Some of these results are doubtful; see the notes after them.", "structure": {"cell": {"a": 5.251, "c": 5.297}, "sites": [["Nb", "1a", 0, 0, 0], ["Nb", "4k", 0.2478, 0.5, 0.2421], ["V", "1d", 0, 0, 0.5], ["Sn", "2g", 0, 0.5, 0.7424]], "relaxed_in": "r²SCAN", "starting_structure": "a calculated one from the Open Quantum Materials Database"}, "values": {"sites": {"Nb1": {"Vzz_1e21_V_per_m2": 3.56, "asymmetry": 0.0, "Vzz_axis": "along c (towards a neighbouring V)", "isotope": "93Nb", "quadrupole_coupling_size_MHz": 27.5, "highest_NQR_line_MHz": 4.59}, "Nb2": {"Vzz_1e21_V_per_m2": 5.3, "asymmetry": 0.08, "Vzz_axis": "towards a neighbouring Nb", "isotope": "93Nb", "quadrupole_coupling_size_MHz": 41.0, "highest_NQR_line_MHz": 6.83}, "V": {"Vzz_1e21_V_per_m2": -1.5, "asymmetry": 0.0, "isotope": "51V", "quadrupole_coupling_size_MHz": 1.89, "highest_NQR_line_MHz": 0.405}, "Sn": {"Vzz_1e21_V_per_m2": -2.18, "asymmetry": 0.31}}}, "ground_state": {"method": "r²SCAN", "program": "dft", "energy_above_hull_meV_per_atom": 17, "magnetic_order": "antiferromagnetic"}, "notes_on_the_results": {"notes": ["By Löwdin's projections, Nb1's d orbitals hold 4.40 electrons, and dxy + dx²−y² − (dxz + dyz)/2 − dz² is −0.03, with z along the axis of Vzz; Nb2's d orbitals hold 4.41 electrons, and dxy + dx²−y² − (dxz + dyz)/2 − dz² is −0.09, with z along the axis of Vzz. These counts move charge from anions to cations, so they compare only between sites with like neighbours, and to about 0.03 electron. A positive imbalance makes Vzz more positive, but uneven p orbitals, which aren't counted, often outweigh it.", "At V and Sn, a coarser mesh of k-points may change the gradient by up to a quarter, or by 0.04 × 10²¹ V/m² where it is small."]}, "run_times": {"this_property": ["r²SCAN single point with electric field gradients, 2 runs (16 atoms, spin-polarised): 38 s (300 k-points) and 72 s (648 k-points) on 16 vCPUs (AMD EPYC).", "r²SCAN single point (16 atoms, 300 k-points, spin-polarised): 50 s on 16 vCPUs (AMD EPYC).", "Together these used 43 vCPU-minutes."]}}